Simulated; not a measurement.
{"formula": "Na5YW4O16", "space_group": "I4_1/a", "property": "orbital make-up of the electronic states", "method": {"name": "r²SCAN, with Löwdin's projections of the states", "program": "our DFT code", "known_error": "In our tests on 61 crystals, our DFT code and VASP agreed within 0.05 eV on a centre and 1 point on a share nine times in ten, but another choice of orbitals often changes a share by 10 to 60% of itself, and typically moves a centre by 0.1 eV, or by 0.3 for an early metal's d and 0.7 for a metal's p."}, "notes": ["Our DFT code projects the states on free atoms' orbitals, made orthogonal by Löwdin's method, and our own script averages over energy, so counts and shares are approximate.", "A shell's centre is the mean energy of the middle 80% of its filled states, over all its element's atoms, and its marks are the means around their 10% and 90% points. Its count includes its share of the bonds, so a formally empty shell has one too.", "What a shell has below the lowest energy that is counted, as in the 2s bands of N, O and F, is left out, so its count can be short.", "Energies are from the valence-band top, and states are counted down to −12 eV. A shell may have gaps between its marks, so its centre is a mean and needn't be a level. Weight in a distant band can pull a mark far out, and the centre too.", "The shares of the highest filled and the lowest empty state are means over any states that are degenerate with them. Those within 0.3 eV can differ, since a flatter band nearby can outweigh that state.", "The rest of the states lies in shells that aren't named, such as most elements' outer s, or in no orbital, as between the atoms. Most metals' empty p shells aren't projected on, so their neighbours' counts and shares take in part of that weight.", "The d shell of Y is wide enough to take in part of the neighbours' states, so its weight in the filled states can be too high.", "These states are calculated without spin–orbit coupling, which would split W 5d.", "The remaining notes are on the crystal's structure and ground state.", "In a wide-gap oxide of Ti, V, Nb, Ta, Mo or W, the gap in r²SCAN is typically 0 to 15% below the measured edge of absorption, by our tests."], "values": {"filled_shells": {"Y 4d": {"electrons_per_atom": 1.1, "centre_eV": -2.86, "lower_mark_eV": -4.2, "upper_mark_eV": -0.8}, "W 5d": {"electrons_per_atom": 3.2, "centre_eV": -3.48, "lower_mark_eV": -4.2, "upper_mark_eV": -2.6}, "O 2p": {"electrons_per_atom": 4.9, "centre_eV": -1.88, "lower_mark_eV": -3.9, "upper_mark_eV": -0.4}}, "shares_within_0.3_eV_of_the_valence_band_top_percent": {"O 2p": 97, "W 5d": 1, "the rest": 2}, "shares_within_0.3_eV_of_the_conduction_band_bottom_percent": {"W 5d": 57, "O 2p": 30, "Y 4d": 4, "the rest": 8}, "shares_of_the_highest_filled_state_percent": {"O 2p": 98, "the rest": 1}, "shares_of_the_lowest_empty_state_percent": {"W 5d": 58, "O 2p": 26, "Y 4d": 5, "the rest": 11}}, "structure": {"origin_choice": 2, "cell": {"a": 11.436, "c": 11.262}, "sites": [["Na", "4a", 0, 0.25, 0.125], ["Na", "16f", 0.1198, 0.0447, 0.8447], ["Y", "4b", 0, 0.25, 0.625], ["W", "16f", 0.093, 0.0669, 0.3642], ["O", "16f", 0.0303, 0.398, 0.275], ["O", "16f", 0.0608, 0.3644, 0.7886], ["O", "16f", 0.0808, 0.4283, 0.5582], ["O", "16f", 0.1837, 0.465, 0.9807]], "relaxed_in": "r²SCAN", "starting_structure": "a calculated one from the Materials Project"}, "ground_state": {"method": "r²SCAN", "program": "our DFT code", "energy_above_hull_meV_per_atom": 0, "magnetic_order": "none"}, "run_times": {"this_property": ["Our DFT code, r²SCAN single point with density of states (52 atoms, 3×3×3 k-mesh, 7×7×7 k-mesh for the density of states): 89 s on 16 vCPUs (AMD EPYC)."]}}